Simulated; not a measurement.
{"formula": "C16H14N2O4Pb", "space_group": "C2/c", "property": "effective masses", "method": {"name": "r²SCAN+rVV10 without spin–orbit coupling or phonons, as the bare bands' conductivity masses, averaged over each edge's carriers at 300 K", "program": "The DFT code and BoltzTraP2 26.3.1"}, "notes": ["A carrier's mass is the harmonic mean over directions.", "The distance to the next band is the least at one k-point, among the states within 0.1 eV of the edge.", "Spin–orbit coupling on its heavy atoms can change the masses markedly.", "Values are capped at 50 mₑ. A heavier mass is only rough, and the interpolation's noise can make it far too light.", "Coordinates of k are in the reciprocal axes of the conventional cell.", "The remaining notes are on the crystal's structure and ground state.", "The gap in r²SCAN+rVV10 is typically 20 to 30% too narrow, by our tests."], "caution": "Some of these results are doubtful; see the notes after them.", "values": {"electron_mass_mₑ": 6.0, "electron_masses_by_direction_mₑ": {"at 17° from [10−1]": 3.4, "at 9° from [101]": 4.8, "along b": "over 50"}, "electron_density_of_states_mass_mₑ": 9.4, "effective_density_of_conduction_states_at_300_K_per_cm3": 7.2e+20, "conduction_bottom_at": "zone-boundary point k = (0.5, 0.5, −0.5)", "distance_to_the_next_conduction_band_eV": 0.0, "hole_mass_mₑ": 4.7, "hole_masses_by_direction_mₑ": {"at 8° from [10−1]": 2.2, "at 18° from [101]": 6.8, "along b": 32}, "hole_density_of_states_mass_mₑ": 5.5, "effective_density_of_valence_states_at_300_K_per_cm3": 3.3e+20, "valence_top_at": "zone-boundary point k = (0.5, 0.5, 0)", "distance_to_the_next_valence_band_eV": 0.27}, "structure": {"cell": {"a": 10.88, "b": 20.422, "c": 6.92, "beta": 106.18}, "sites": [["N", "8f", 0.068, 0.1575, 0.4486], ["H", "8f", 0.0675, 0.3811, 0.427], ["H", "8f", 0.0841, 0.4105, 0.897], ["H", "8f", 0.0824, 0.5022, 0.4159], ["H", "8f", 0.1539, 0.109, 0.71], ["H", "8f", 0.1779, 0.3194, 0.7371], ["H", "8f", 0.1574, 0.4501, 0.1284], ["H", "8f", 0.2242, 0.2091, 0.9093], ["Pb", "4e", 0, 0.0538, 0.25], ["C", "8f", 0.0361, 0.3356, 0.3476], ["C", "8f", 0.0359, 0.2154, 0.3544], ["C", "8f", 0.0724, 0.2758, 0.4546], ["C", "8f", 0.1317, 0.1568, 0.6415], ["C", "8f", 0.1439, 0.2738, 0.6586], ["C", "8f", 0.1381, 0.4535, 0.9649], ["C", "8f", 0.1715, 0.214, 0.7525], ["C", "8f", 0.2349, 0.0428, 0.083], ["O", "8f", 0.1805, 0.0125, 0.5698], ["O", "8f", 0.1888, 0.0951, 0.1304]], "relaxed_in": "r²SCAN+rVV10", "starting_structure": "a measured one from the Crystallography Open Database"}, "ground_state": {"method": "r²SCAN+rVV10", "program": "dft", "energy_above_hull_meV_per_atom": 151, "magnetic_order": "none"}, "notes_on_the_results": {"notes": ["Electrons, whose edge lies at the zone-boundary point k = (0.5, 0.5, −0.5): 3.43 mₑ at 17° from [10−1], 4.79 at 9° from [101] and 370 along b, with a harmonic mean of 5.96. Their density-of-states mass, with all bands and valleys, is 9.36 mₑ. At the edge's own wavevector, the next band lies 0.13 eV higher. Among the states within 0.1 eV of the edge, that vertical distance falls to zero.", "HSE06 puts the conduction bottom at zone-boundary point k = (0, 1, 0), so the electrons' masses may differ from these.", "The remaining notes are on the crystal's structure and ground state.", "Its volume ends 7% smaller and its cell's c ends 7% shorter than in the measured structure from which it began. The calculation leaves out thermal and zero-point expansion."], "on_the_method": {"known_error": "We have no test on bands as narrow as its electrons' and holes', whose masses depend strongly on the functional, and whose real carriers often hop as small polarons."}}, "run_times": {"this_property": ["r²SCAN+rVV10 single point with band energies, 6 runs (74 atoms, 16 k-points): from 8 s (bands at 2 k-points) to 97 s (bands at 320 k-points) on 16 vCPUs (AMD EPYC), summing to 6.5 min.", "BoltzTraP2, band interpolation and Boltzmann transport (74 atoms, 6 bands, 468 irreducible k-points): 4 s on 4 vCPUs (AMD EPYC).", "Together these used 1.7 vCPU-hours."]}}